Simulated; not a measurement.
{"formula": "MoO3", "space_group": "Pnma", "property": "the optical frequencies, with the atoms that move in each", "method": {"name": "lattice dynamics at Γ, starting from the crystal as relaxed in BEEF-vdW", "program": "VASP 6.6.1", "run_in": "BEEF-vdW", "as_run": ["VASP calculated the vibrations at Γ from displacements in BEEF-vdW, for the relaxed crystal."], "in_general": "The harmonic frequencies at the zone centre of the primitive cell are calculated in the ground state's own method and magnetic order, for a metal or an insulator. They leave out the longitudinal shift, anharmonicity and the rest of the zone, so they can't show that a crystal is stable. Against 15 or more crystals' measurements, r²SCAN's and HSE06's highest frequency was typically 2 or 3% off, more if soft. Our DFT code gives the force constants, or VASP the forces on displaced atoms, from which our own scripts take them. The scripts impose the crystal's symmetry and the acoustic sum rule, and find the modes."}, "notes": ["VASP calculated the vibrations at Γ from displacements in BEEF-vdW, for the relaxed crystal."], "structure": {"cell": {"a": 15.521, "b": 3.677, "c": 4.027}, "sites": [["Mo", "4c", 0.0976, 0.25, 0.0823], ["O", "4c", 0.0847, 0.25, 0.5119], ["O", "4c", 0.205, 0.25, 0.0343], ["O", "4c", 0.4387, 0.25, 0.4983]], "relaxed_in": "BEEF-vdW", "starting_structure": "a measured one from the Crystallography Open Database"}, "values": {"lowest_optical_vibration_at_Γ_in_cm⁻¹": 30, "highest_vibration_at_Γ_without_the_longitudinal_shift_in_cm⁻¹": 1014}, "notes_on_the_results": {"notes": ["Optical vibrations at Γ in cm⁻¹, each with the element that has the largest share of its kinetic energy: 30 (66% Mo), 36 (69% Mo), 40 (69% Mo), 65 (69% Mo), 76 (73% Mo), 96 (73% Mo), 106 (80% Mo), 108 (69% Mo), 111 (69% Mo), 185 (100% O), 197 (93% O), 206 (97% O), 207 (98% O), 211 (98% O), 219 (99% O), 221 (99% O), 227 (99% O), 262 (70% O), 270 (74% O), 275 (82% O), 280 (82% O), 327 (87% O), 328 (89% O), 334 (85% O), 335 (87% O), 349 (93% O), 353 (91% O), 353 (96% O), 357 (93% O), 416 (79% O), 449 (87% O), 449 (87% O), 452 (82% O), 489 (97% O), 489 (97% O), 590 (98% O), 590 (98% O), 783 (89% O), 790 (89% O), 791 (89% O), 791 (89% O), 970 (88% O), 1010 (85% O), 1012 (85% O), 1014 (85% O). In a polar crystal these are the transverse frequencies.", "Each element's frequency in cm⁻¹, if one of its atoms moved in every primitive cell, all in step, with the other atoms held, as a root mean square over sites and directions: Mo 317 and O 497. That leaves out the forces between an atom and its own copies, the nearest 3.7 Å away, so an atom that moved alone could be far faster. The root mean square of all the frequencies at Γ, with the three acoustic ones as zero, is 459 cm⁻¹."]}, "run_times": {"this_calculation": ["VASP, BEEF-vdW forces in one displaced cell for Γ phonons, 16 runs (16 atoms, 40 k-points): 80 s to 3.5 min each on 16 vCPUs, summing to 34 min."]}}